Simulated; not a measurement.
{"formula": "Ba3Si4P6", "space_group": "P2_1/m", "property": "elastic stiffness", "method": {"name": "r²SCAN, from the stresses under strains of about 1% with the atoms relaxed, at 0 K", "program": "dft", "known_error": "In our tests of r²SCAN on semiconductors and insulators without moments, the bulk modulus was typically 6% from the measured one (167 crystals), and the shear modulus 4%, mostly too high (57)."}, "notes": ["The constants are the independent ones, in Voigt's notation, with x along a and y in the plane of a and b.", "The first three moduli are a polycrystal's, as Hill's means of Reuss's and Voigt's bounds, and they give the sound speeds and the Debye temperature. The hydrostatic bulk modulus is a single crystal's, in the limit of zero pressure. The minimum conductivity is Cahill's estimate of what vibrations alone would carry in the same solid fully disordered, at high temperature, and isn't the crystal's.", "An elastically stable crystal can still have unstable vibrations."], "values": {"bulk_modulus_GPa": 55.3, "shear_modulus_GPa": 34.5, "young_modulus_GPa": 85.7, "poisson_ratio": 0.24, "elastically_stable": true, "elastic_constants_GPa": {"C11": 125, "C12": 19.7, "C13": 42.9, "C22": 83.2, "C23": 31.9, "C33": 113, "C44": 25.9, "C55": 51.1, "C66": 26.8, "C15": -1.2, "C25": 0.2, "C35": -0.3, "C46": 0.0}, "density_g_per_cm3": 3.72, "hydrostatic_bulk_modulus_GPa": 53.9, "bulk_modulus_bounds_GPa": [53.9, 56.7], "shear_modulus_bounds_GPa": [33.1, 35.9], "universal_anisotropy_index": 0.47, "bulk_over_shear_modulus": 1.6, "young_moduli_along_x_y_z_GPa": [108, 73.6, 90.1], "linear_compressibilities_along_x_y_z_per_TPa": [5.05, 9.15, 4.36], "longitudinal_sound_speed_km_per_s": 5.22, "transverse_sound_speed_km_per_s": 3.04, "mean_sound_speed_km_per_s": 3.38, "debye_temperature_K": 347, "minimum_lattice_thermal_conductivity_W_per_m_K": 0.75}, "structure": {"cell": {"a": 7.548, "b": 7.334, "c": 11.597, "beta": 99.36}, "sites": [["Ba", "2e", 0.0016, 0.25, 0.0062], ["Ba", "2e", 0.4124, 0.25, 0.6481], ["Ba", "2e", 0.9083, 0.25, 0.6371], ["Si", "2e", 0.3228, 0.25, 0.2974], ["Si", "2e", 0.8261, 0.25, 0.2974], ["Si", "4f", 0.4773, 0.5785, 0.9097], ["P", "2e", 0.1036, 0.25, 0.413], ["P", "2e", 0.6031, 0.25, 0.4133], ["P", "4f", 0.2024, 0.5022, 0.8178], ["P", "4f", 0.2936, 0.0023, 0.1822]], "relaxed_in": "r²SCAN", "starting_structure": "a measured one from the Crystallography Open Database"}, "ground_state": {"method": "r²SCAN", "program": "dft", "energy_above_hull_meV_per_atom": 0, "magnetic_order": "none"}, "notes_on_the_results": {"notes": ["The remaining notes are on the crystal's structure and ground state.", "At its size, the gap in r²SCAN is typically 20 to 40% too narrow, by our tests, and can be under half the real one."]}, "run_times": {"this_property": ["r²SCAN relaxation in a fixed cell for the elastic constants, 9 runs (26 atoms, 90 k-points): from 16 s (1 step) to 74 s (6 steps) on 16 vCPUs (AMD EPYC), summing to 6.8 min.", "r²SCAN single point for the elastic constants (26 atoms, 90 k-points): 9 s on 16 vCPUs (AMD EPYC).", "Together these used 1.8 vCPU-hours."]}}